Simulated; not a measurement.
{"formula": "NbCr2", "space_group": "Fd-3m", "property": "the elastic constants, and the bulk, shear and Young's moduli", "method": {"name": "small strains, starting from the crystal as relaxed in LAK", "program": "VASP 6.6.1", "run_in": "LAK", "as_run": ["VASP strained the relaxed crystal, in LAK."], "in_general": "The cell is strained slightly along each independent direction, its atoms are relaxed, and the elastic constants are read from the stresses, in the ground state's own method and magnetic order. The moduli are Hill's means for a dense polycrystal at 0 K. They say how a perfect crystal gives at first, and nothing of when it yields or breaks. Our DFT code, VASP or ABINIT gives the forces and stresses, and our own scripts fit the constants to them. Outside our DFT code they also relax the atoms, and they correct VASP's stress for its cutoff."}, "notes": ["VASP strained the relaxed crystal, in LAK."], "structure": {"origin_choice": 2, "cell": {"a": 7.215}, "sites": [["Nb", "8a", 0.125, 0.125, 0.125], ["Cr", "16d", 0.5, 0.5, 0.5]], "relaxed_in": "LAK", "starting_structure": "a measured one from the Crystallography Open Database"}, "values": {"bulk_modulus_in_GPa": 112, "shear_modulus_in_GPa": 81, "Young's_modulus_in_GPa": 196}, "notes_on_the_results": {"notes": ["Elastic constants in GPa (atoms relaxed under strains of about 2%, averaged over magnetic domains): C₁₁ = 220, C₁₂ = 57.5, C₄₄ = 80.6.", "A polycrystal, by Hill's mean: bulk modulus 112 GPa, shear modulus 80.9 GPa, Young's modulus 196 GPa, Poisson's ratio 0.21."]}, "run_times": {"this_calculation": ["The learned potential PET-OMat, finite-difference Hessian to precondition DFT's relaxation, 5 runs (12 atoms): 12 to 15 s each on 4 vCPUs (AMD EPYC), summing to 64 s.", "VASP, LAK relaxation in a fixed cell for the elastic constants, 5 runs (12 atoms, 1,152 k-points, spin-polarised): from 25 min (2 steps) to 4.4 h (9 steps) on 32 vCPUs, summing to 11 h.", "Together these used 346 vCPU-hours."]}}